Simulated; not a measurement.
{"property": "XPS core-level shifts at a defect", "host": "zinc-blende BAs", "formula": "BAs", "space_group": "F-43m", "defect": "Be on a site of B", "symbol": "Be_B(-1)", "charge": -1, "series": ["Core-level shifts of the host's atoms around a guest on a site of B in zinc-blende BAs"], "method": "Every value is calculated by DFT, and not measured, in the plane-wave PAW program VASP 6.6.1. The cell has 216 sites, on a lattice from r²SCAN in our DFT code, with one mean-value k-point, a cutoff of 320 eV and the PAW files As_GW, B_GW and Be_GW. The start is the lowest state of this charge in an earlier search of many sites, shapes and spins, in r²SCAN and HSE06. Its relaxation is in the meta-GGA r²SCAN, as a closed shell. That state's bonds, charges and core levels are used to choose at most three atoms, within 5.5 Å of the defect. On that structure, r²SCAN, the screened hybrid HSE06 and the GGA PBEsol give each one's binding energy as the difference of two total energies (ΔSCF), without and with a whole core hole. Its electron leaves the cell, the valence electrons relax, and the atoms and the other core electrons are held. The hole has no spin, and there is no spin–orbit coupling. Such an energy holds a constant of the PAW file, so only its shift is given, from a reference in the same supercell. Our own code aligns each cell with the perfect one by its far atoms' core levels, and takes out the potential of a charged defect's images, as Kumagai and Oba's point charges (Phys. Rev. B 89, 195205) in the crystal's calculated static permittivity. The warm-ups start from neutral atoms' density, which in a charged cell draws a harmless warning from VASP's mixer (BRMIX).", "definitions": "A positive shift is to a higher binding energy. It's that between two peaks of one sample, with one Fermi level, in the limit of few defects. A defect that moves the Fermi level also moves all the peaks together, which isn't counted. A charged defect's own potential is counted, with no screening by free carriers or by a nearby defect of the other sign. The initial-state part is from the Kohn–Sham core level in the ground state, and the screening part is the rest, which is negative where the electrons screen the hole better than at the reference. The final state is the one that an SCF with a closed shell reached, and there are no satellites, widths or intensities. Few atoms lie beside a dilute defect, so a shift doesn't show that its peak could be seen. A small v is a vacancy.", "lab_check": "This method missed its lab check, whose mark was a mean miss of 25%. On 36 shifts of a host's atom with one or two known bonds changed, r²SCAN's mean miss was 0.63 eV, or 56% of the measured shifts' mean size (59% in HSE06 and 52% in PBEsol). Of the 34 that were measured at 0.3 eV or more, it gave 33 the right sign and 1 almost no shift, but it gave the smaller shift of Si–H in silicon the wrong sign. All are lines of O, C, Si, Ge or As, so no metal's line was checked, and none was measured at a lone defect in a bulk crystal. They are of the same bond at a surface, at an interface or in a film, where its strain, screening and charge differ. Our shift was too large in 13 of the 14 where our defect was charged (mostly O–H), and too small in 15 of the 22 where it was neutral. On 6 shifts between two forms of a guest, mostly in heavily doped or implanted samples, r²SCAN's mean miss was 2.55 eV (89%), with every sign right. Most of that miss is from two shifts in SiO₂ between forms of opposite charge, which it made about 2.5 times too large.", "known_error": "In our tests in r²SCAN, a cell about twice as large moved 35 shifts at 16 charged defects by a mean 0.02 eV (1.5% of their mean size) and at most 0.08, and 12 shifts at 6 neutral ones by a mean 0.04 eV (6%) and at most 0.15, at a deep defect in silicon. A cutoff of 600 eV with harder PAW files for the light elements moved 20 shifts by a mean 0.01 eV (0.7%). Like atoms' core levels in the perfect cells differ by up to 0.04 eV, and mostly by under 0.01, so a shift of under 0.1 eV means little. Searching 61 defects again, with three times the random moves, found a lower state at 7 of their 183 stable charges (4%).", "notes": ["Be's own line isn't given, as this defect is the reference for Be's other forms in this crystal.", "With one k-point, atoms that should be alike beside a deep defect in silicon can differ in their places and shifts, and the most shifted of them is the one given. This host has shown the same error.", "This PAW file for As freezes the shallow 3d shell that holds the hole, which can put its shifts off, above all beside O or F. ", "In our test on one pair of gas molecules, the frozen core of this PAW file for B made the B 1s shift 7% larger than all-electron ΔSCF's in PySCF."], "lines": [{"line": "As 3d", "atom": "As3", "which": "the As whose bonds the defect changes most, or one of several such, which is on or near a site of its own, 2.1 Å from the nearest part of the defect", "neighbours_in_r²SCAN": "3 B at 2.06 Å and 1 Be at 2.13 Å", "against": "the line of As in the perfect crystal", "shift_eV": {"r²SCAN": -1.04, "HSE06": -1.05, "PBEsol": -0.99}, "agreement_between_methods": "The three methods agree on the sign. They span 0.06 eV, or 6% of their mean size.", "parts_in_r²SCAN_eV": {"initial_state": -1.08, "screening": 0.04}, "alignment_and_images_included_in_r²SCAN_eV": -0.29, "reference_sites_in_r²SCAN": [{"neighbours": "4 B at 2.07 Å"}]}, {"line": "B 1s", "atom": "B9", "which": "of the B at and around the defect, the one with the largest initial-state shift, which is on or near a site of its own, 3.4 Å from the nearest part of the defect", "neighbours_in_r²SCAN": "4 As at 2.06 to 2.08 Å", "against": "the line of B in the perfect crystal", "shift_eV": {"r²SCAN": -0.44, "HSE06": -0.45, "PBEsol": -0.43}, "agreement_between_methods": "The three methods agree on the sign. They span 0.02 eV, or 5% of their mean size.", "parts_in_r²SCAN_eV": {"initial_state": -0.45, "screening": 0.01}, "alignment_and_images_included_in_r²SCAN_eV": -0.28, "reference_sites_in_r²SCAN": [{"neighbours": "4 As at 2.07 Å"}]}], "structure_in_r²SCAN": {"shape": "One Be lies on a 4-fold site of B, with 4 As at 2.13 to 2.14 Å.", "largest_force_eV_per_Å": 0.02, "triplet_above_the_closed_shell_at_this_structure_and_k_point_eV": 1.8, "nearest_and_most_shifted_atoms": {"columns": "atom, x, y and z (Å from the defect's middle), and initial-state shift (eV; As 3d and B 1s) from its own site in the perfect crystal, or for one of the defect's own atoms from its reference", "rows": ["Be1 0.000 0.000 0.000 –", "As2 1.229 1.230 1.234 -1.08", "As3 1.229 -1.235 -1.232 -1.08", "As4 -1.236 1.229 -1.230 -1.08", "As5 -1.234 -1.233 1.231 -1.07", "B6 2.405 2.407 0.018 -0.45", "B7 2.405 -0.018 -2.407 -0.44", "B8 -0.021 2.407 -2.406 -0.44", "B9 2.406 0.016 2.409 -0.45", "B10 2.406 -2.409 -0.016 -0.44", "B11 -0.020 -2.409 2.408 -0.44", "B12 0.014 2.408 2.409 -0.45", "B13 -2.410 -0.018 2.409 -0.44", "B14 0.014 -2.410 -2.409 -0.45", "B15 -2.410 -2.409 0.017 -0.44", "B16 -2.411 0.015 -2.409 -0.44"]}, "primitive_cell_Å": ["2.3922 -2.3922 0.0000", "-2.3922 0.0000 -2.3922", "2.3922 2.3922 0.0000"], "supercell_matrix": [[-3, 0, 3], [-3, 0, -3], [-3, -6, -3]], "nearest_image_Å": 14.4}, "run_times": ["r²SCAN relaxation in VASP, with core levels and a triplet's single point (216 atoms): 532 s on 16 vCPUs (Intel Xeon).", "r²SCAN relaxation of the perfect cell in VASP, with core levels (216 atoms): 388 s on 16 vCPUs (AMD EPYC).", "r²SCAN single point in VASP, and its Bader charges in critic2 (216 atoms): 219 s on 16 vCPUs (Intel Xeon).", "r²SCAN single points without a core hole and with each, in VASP, from a semilocal warm-up, 3 runs (216 atoms): 342 to 456 s each on 16 vCPUs (AMD EPYC, Intel Xeon).", "HSE06 single point without a core hole, in VASP, from a semilocal warm-up, 2 runs (216 atoms): 762 to 863 s each on 16 vCPUs (AMD EPYC, Intel Xeon).", "HSE06 single point with a core hole, in VASP, from a semilocal warm-up, 4 runs (216 atoms): 546 to 904 s each on 16 vCPUs (AMD EPYC, Intel Xeon).", "PBEsol single points without a core hole and with each, in VASP, from a semilocal warm-up, 3 runs (216 atoms): 157 to 269 s each on 16 vCPUs (AMD EPYC, Intel Xeon).", "PBEsol single point without a core hole, in VASP, from a semilocal warm-up (216 atoms): 89 s on 16 vCPUs (AMD EPYC)."]}